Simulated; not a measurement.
{"formula": "MnNi5", "space_group": "Cmmm", "property": "surface energy and work function", "of": {"face": "(0 0 1)", "terminations": ["MnNi2, with 3 Ni at 1.76 Å beneath it as cut", "3 Ni, with MnNi2 at 1.77 Å beneath it as cut"]}, "method": {"name": "r²SCAN on a slab", "program": "dft", "known_error": "In our r²SCAN tests on four faces of Fe and Ni, work functions were 0.25 to 1.0 eV too low, and Fe's mean surface energy matched measurement; other magnets' are untested."}, "notes": ["The slab was started in the crystal's magnetic order, and no other was tried at the face.", "The surface stress is rough: in our test on one face of a metal, it went from 0.8 to 1.9 N/m with the mesh and the thickness.", "The moments are sizes, for each element's outermost atoms, however deep those lie. Each is within a sphere whose radius is about 0.4 of its atom's shortest bond, so a change in that bond at the face changes the value by that alone.", "The cut breaks 42.9 Ni–Ni (2.46 to 2.50 Å) and 21.5 Mn–Ni (2.49 to 2.52 Å) bonds per nm², for the two new faces together.", "The slab's two sides differ, so its energy and stress are their means, and any pair of numbers is in the order of the terminations.", "The slab is bare and stoichiometric. A learned potential (PET-OMat) chose its cut and starting positions, from which r²SCAN relaxed it, with its middle held. A reconstruction may have been missed, and no other thickness was tried.", "The remaining notes are on the crystal's structure and ground state.", "r²SCAN can give a metal moments that are too large, or that the real one lacks, and can choose the wrong order."], "values": {"mean_surface_energy_J_per_m2": 2.5, "work_function_eV": [4.6, 4.65], "mean_tensile_surface_stress_averaged_over_directions_N_per_m": 1.8, "outer_atoms_move_out_from_slab_middle_A": [{"Mn": 0.12, "Ni": -0.11}, {"Ni": -0.05}], "moment_within_spheres_of_topmost_atoms_μB": [{"Mn": 3.97, "Ni": 0.78}, {"Mn": 3.5, "Ni": 0.85}], "their_moment_within_spheres_in_the_crystal_μB": [{"Mn": 3.53, "Ni": 0.77}, {"Mn": 3.53, "Ni": 0.75}]}, "structure": {"cell": {"a": 3.525, "b": 10.567, "c": 3.529}, "sites": [["Mn", "2a", 0, 0, 0], ["Ni", "2c", 0.5, 0, 0.5], ["Ni", "4i", 0, 0.332, 0], ["Ni", "4j", 0, 0.1701, 0.5]], "relaxed_in": "r²SCAN", "starting_structure": "a calculated one from the Alexandria database", "slab": {"atoms": 18, "thickness_A": 10.6, "surface_cell": {"a": 3.53, "b": 5.57, "gamma": 71.6}}}, "ground_state": {"method": "r²SCAN", "program": "dft", "energy_above_hull_meV_per_atom": 7, "magnetic_order": "ferromagnetic"}, "run_times": {"this_property": ["The learned potential PET-OMat, first guess at the structure, which DFT may not use (6 atoms): 7 s on 4 vCPUs (Intel Xeon).", "The learned potential PET-OMat, screening and relaxations of candidate slabs, 3 runs (at most 96 atoms): from 26 s (1 face) to 80 s (13 faces) on 16 vCPUs, summing to 2.4 min.", "r²SCAN relaxation in a fixed cell (36 atoms, 48 k-points, spin-polarised, cell with vacuum, 4 steps): 1.7 min on 16 vCPUs (AMD EPYC).", "r²SCAN relaxation in a fixed cell, 2 runs (121 k-points, spin-polarised, cell with vacuum, 4 steps): 3.2 min (12 atoms) and 6.5 min (18 atoms) on 4 vCPUs (Intel Xeon).", "r²SCAN single point (36 atoms, 99 k-points, spin-polarised, cell with vacuum): 2.2 min on 16 vCPUs (AMD EPYC).", "r²SCAN single point, 5 runs (spin-polarised): from 56 s (6 atoms, 4,864 k-points) to 3.2 min (6 atoms, 3,168 k-points) on 4 vCPUs, summing to 10 min.", "Together these used 3.1 vCPU-hours.", "These runs were for 3 cuts of its faces together."]}}